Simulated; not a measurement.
{"formula": "Hf6MnZn5", "space_group": "Immm", "property": "magnetic ground state among collinear orders", "method": {"name": "r²SCAN", "program": "dft", "known_error": "On metals of V to Ni other than oxides and halides in our tests, it told rightly whether a magnet has a net moment or is an antiferromagnet in 82 of 96, made strong magnets' net moments 14% too large on average, and gave moments to 13 of 22 that have no magnetic order. Its competing phases and elements may have used any of our builds. Put on one zero, their energies agreed within 0.13 meV per atom in nine of ten, but about one magnetic run in fifty ended in another state."}, "notes": ["The values leave out spin–orbit coupling."], "values": {"magnetic_order": "none", "kind_of_order_is_decided_in_this_method": true, "net_moment_μB_per_formula_unit": 0.0}, "structure": {"cell": {"a": 4.615, "b": 6.534, "c": 13.777}, "sites": [["Hf", "4g", 0, 0.2407, 0], ["Hf", "8l", 0, 0.256, 0.3378], ["Mn", "2b", 0, 0.5, 0.5], ["Zn", "2c", 0.5, 0.5, 0], ["Zn", "4i", 0, 0, 0.1713], ["Zn", "4j", 0.5, 0, 0.3334]], "relaxed_in": "r²SCAN", "starting_structure": "a calculated one from the Alexandria database"}, "ground_state": {"method": "r²SCAN", "program": "dft", "energy_above_hull_meV_per_atom": 22}, "notes_on_the_results": {"notes": ["No lower state came from starting with parallel or opposed spins."]}}